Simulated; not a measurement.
{"formula": "Y3O3Se", "space_group": "R-3", "property": "lattice thermal conductivity", "of": {"temperature_K": 600}, "method": {"name": "the phonons' Boltzmann equation with three-phonon, four-phonon and isotope scattering, and wave-like tunnelling between branches, on forces from r²SCAN", "program": "The DFT code, phono3py 4.13 and FourPhonon 1.3, with our own scripts for the force constants", "known_error": "In our test of r²SCAN near 300 K on 44 crystals that are bonded in three dimensions, it lay typically 13% above single crystals' measured values and 50% above polycrystals', and one in ten was off by a factor of 2."}, "notes": ["The crystal is taken as perfectly ordered, and any mixing of its elements on one kind of site, as in a solid solution, would usually lower the conductivity, and greatly if their masses differ widely.", "The conductivity is a mean over directions, for the perfect lattice as it is at 0 K, whether or not that survives to this temperature.", "The force constants were fitted to the forces in 100 randomly displaced supercells, with Born charges found by perturbation theory with r²SCAN.", "The strongest bonds set the cubic forces' share, which says little of a loosely held atom.", "The carriers' medians are weighted by the heat that each mode carries, and that of the free path needn't be the product of the other two. These medians follow whichever modes still carry the heat, so more scattering can raise them.", "Branches are counted from the lowest at each wavevector.", "The phonons' mesh has 729 wavevectors, and a listed mode's share of the heat is that of all its equivalent wavevectors together. The modes nearest Γ also stand for the longer waves that the mesh misses, so their shares, and those of the lowest frequencies, depend on the mesh.", "Tunnelling between branches is in the conductivity, and is left out of the shares of the heat and of the medians.", "Wavevectors q are in the reciprocal axes of the conventional cell."], "values": {"conductivity_W_per_m_K": 4.8, "conductivity_by_axis_W_per_m_K": {"a": 5.2, "b": 5.2, "c": 3.9}, "isotopically_pure_conductivity_W_per_m_K": 4.8, "conductivity_in_100_nm_grains_W_per_m_K": 3.4, "conductivity_by_axis_within_one_100_nm_grain_W_per_m_K": {"a": 3.7, "b": 3.7, "c": 2.8}, "frequency_below_which_heat_is_carried_in_100_nm_grains_cm-1": {"50%": 79, "90%": 154}, "percent_of_heat_by_the_lowest_three_branches_in_100_nm_grains": 72, "lattice_thermal_diffusivity_mm2_per_s": 2.2, "isochoric_heat_capacity_MJ_per_m3_K": 2.19, "heat_carriers": {"median_free_path_nm": 28, "median_speed_km_per_s": 3.0, "median_lifetime_ps": 8.6, "percent_of_heat_capacity_that_carries_half_the_heat": 1.0}, "frequency_below_which_heat_is_carried_cm-1": {"50%": 70, "90%": 136}, "percent_of_heat_by_frequency_cm-1": {"0 to 40": 25, "40 to 60": 16, "60 to 80": 21, "80 to 100": 13, "100 to 120": 10, "120 to 140": 5, "140 to 160": 3, "160 to 180": 1, "over 180": 5}, "percent_of_heat_by_branch": {"1": 32, "2": 20, "3": 28, "4": 3, "5": 3, "6": 2, "7 to 42": 13}, "modes_that_carry_the_most_heat": [{"branch": 3, "at": "q = (1/9, 0, 0)", "equivalent_wavevectors": 6, "frequency_cm-1": 39, "speed_km_per_s": 5.9, "lifetime_ps": 31, "percent_of_heat": 6.1}, {"branch": 1, "at": "q = (1/9, 0, 0)", "equivalent_wavevectors": 6, "frequency_cm-1": 21, "speed_km_per_s": 3.1, "lifetime_ps": 68, "percent_of_heat": 4.0}, {"branch": 1, "at": "q = (1/9, 1/9, 1/3)", "equivalent_wavevectors": 6, "frequency_cm-1": 39, "speed_km_per_s": 3.0, "lifetime_ps": 66, "percent_of_heat": 2.3}, {"branch": 3, "at": "q = (0, 0, 1/3)", "equivalent_wavevectors": 2, "frequency_cm-1": 31, "speed_km_per_s": 5.6, "lifetime_ps": 41, "percent_of_heat": 2.2}, {"branch": 1, "at": "q = (0, 1/9, 1/3)", "equivalent_wavevectors": 6, "frequency_cm-1": 28, "speed_km_per_s": 3.3, "lifetime_ps": 37, "percent_of_heat": 1.9}, {"branch": 3, "at": "q = (1/9, 1/9, 0)", "equivalent_wavevectors": 6, "frequency_cm-1": 67, "speed_km_per_s": 5.7, "lifetime_ps": 13, "percent_of_heat": 1.8}, {"branch": 3, "at": "q = (0, 1/9, 1/3)", "equivalent_wavevectors": 6, "frequency_cm-1": 50, "speed_km_per_s": 5.7, "lifetime_ps": 11, "percent_of_heat": 1.7}, {"branch": 3, "at": "q = (1/9, 0, 1/3)", "equivalent_wavevectors": 6, "frequency_cm-1": 50, "speed_km_per_s": 5.7, "lifetime_ps": 11, "percent_of_heat": 1.7}], "heat_capacity_weighted_anharmonic_linewidth_percent_of_frequency": 2.8, "cubic_forces_at_classical_thermal_displacements_percent_of_harmonic": 21, "four_phonon_percent_of_heat_carrying_phonons_scattering": 5, "tunnelling_percent_of_conductivity": 8}, "structure": {"cell": {"a": 6.583, "c": 20.246}, "sites": [["Y", "18f", -0.0001, 0.3304, 0.4038], ["O", "18f", 0.0001, 0.3325, 0.6241], ["Se", "6c", 0, 0, 0.1667]], "relaxed_in": "r²SCAN", "starting_structure": "a calculated one from the Alexandria database"}, "ground_state": {"method": "r²SCAN", "program": "dft", "energy_above_hull_meV_per_atom": 34, "magnetic_order": "none"}, "notes_on_the_results": {"notes": ["The conductivity would be 5% higher without four-phonon scattering, and unchanged in the relaxation-time approximation.", "Our own correction for the longest sound waves, which phono3py's mesh samples poorly, gives 10% of the conductivity.", "The grains' walls are taken to scatter every phonon. The conductivity in grains includes 0.38 W/(m K) of tunnelling, which was calculated again with the walls' scattering added to the modes' widths. The values by axis within one grain include tunnelling.", "Tunnelling isn't calculated again for the mean values without four-phonon scattering and with one isotope of each element, but is held at 0.38 W/(m K).", "By the fitted force constants, the lowest optical mode at Γ is 127 cm⁻¹, with 83% of its kinetic energy on Y and 14% on Se; and the lowest mode of the waves that double the cell, at q = (0, 0, 3/2), is 69 cm⁻¹, moving the atoms mostly perpendicular to c, with 87% of its kinetic energy on Y and 13% on O. A mode can be low because its atoms are heavy, so these shares needn't show which atom is held most loosely.", "A separate calculation of its harmonic spectrum, by frozen waves, found no imaginary mode at its own wavevectors.", "The remaining notes are on the crystal's structure and ground state.", "At its size, the gap in r²SCAN is typically 20 to 40% too narrow, by our tests, and can be under half the real one."]}, "run_times": {"this_property": ["Drawing of randomly displaced supercells: 2 s on 4 vCPUs (AMD EPYC).", "r²SCAN single point, 104 runs: from 7 s (42 atoms, 12 k-points) to 38 s (70 atoms, 9 k-points) on 16 vCPUs, summing to 29 min.", "r²SCAN DFPT permittivity and Born charges with their ground state (14 atoms, 100 k-points, further k-points of its own for the field's response): 16 s on 16 vCPUs (AMD EPYC).", "phono3py and FourPhonon, phonon Boltzmann transport with three-phonon scattering and randomly sampled four-phonon processes, after a fit of force constants to given forces (14 atoms, 729 three-phonon q-points): 7.2 min on 16 vCPUs (AMD EPYC).", "Together these used 9.8 vCPU-hours."]}}